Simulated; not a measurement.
{"formula": "YNi2Sn", "space_group": "P6_3/mmc", "property": "Bader charges", "method": {"name": "r²SCAN, with Bader's analysis of the density", "program": "our DFT code", "known_error": "In our tests on over 100 crystals, our DFT code's and VASP's mean charges of an element differed by 0.01 e in the median, and by about 0.3 e at most, in perchlorates, where our DFT code's match a calculation with all the electrons."}, "notes": ["A Bader charge is not an oxidation state: in a salt it's usually smaller, and in an alloy it also counts how the atoms share the space.", "Our own script averages the atoms' charges, and gives any maximum of the density on a bond between two like atoms of a non-metal or metalloid to those atoms.", "Electrons between the atoms, as in an electride, count as an atom's unless the density has a maximum there.", "The values leave out spin–orbit coupling."], "values": {"mean_charges_e": {"Y": 1.68, "Ni": -0.75, "Sn": -0.18}, "mean_basin_volumes_Å3": {"Y": 14.9, "Ni": 16.7, "Sn": 22.1}}, "structure": {"cell": {"a": 4.314, "c": 8.735}, "sites": [["Y", "2c", "1/3", "2/3", 0.25], ["Ni", "4f", "1/3", "2/3", 0.578], ["Sn", "2a", 0, 0, 0]], "relaxed_in": "r²SCAN", "starting_structure": "a calculated one from the Alexandria database"}, "ground_state": {"method": "r²SCAN", "program": "our DFT code", "energy_above_hull_meV_per_atom": 30, "magnetic_order": "none"}, "run_times": {"this_property": ["Our DFT code, r²SCAN single point with Bader charges (8 atoms, 864 k-points): 22 s on 4 vCPUs (AMD EPYC)."]}}